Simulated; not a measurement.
{"formula": "LaAuGe", "space_group": "P6_3/mmc", "property": "band gap", "method": {"name": "HSE06, without phonons or spin–orbit coupling, but for the values that name the coupling", "program": "dft", "known_error": "In our tests HSE06 closed several narrow gaps, of up to 0.3 eV, and an optical one of 0.75 eV. A zero can also be false where the real crystal has a lower symmetry."}, "notes": ["The remaining notes are on the crystal's structure and ground state.", "A measured crystal that otherwise matches it is reported with a distortion to a lower symmetry, which the calculated one lacks."], "structure": {"cell": {"a": 4.476, "c": 8.304}, "sites": [["La", "2a", 0, 0, 0], ["Au", "2c", "1/3", "2/3", 0.25], ["Ge", "2d", "1/3", "2/3", 0.75]], "relaxed_in": "r²SCAN", "starting_structure": "a calculated one from the Open Quantum Materials Database"}, "values": {"band_gap_eV": 0.0, "band_gap_with_spin_orbit_eV": 0.0}, "ground_state": {"method": "r²SCAN", "program": "dft", "energy_above_hull_meV_per_atom": 0, "band_gap_eV": 0.0, "band_gap_with_spin_orbit_eV": 0.0, "magnetic_order": "none"}, "notes_on_the_results": {"notes": ["The valence and conduction bands overlap, by at least 0.69 eV.", "When HSE06 is made self-consistent with spin–orbit coupling, any gap is still under 0.05 eV."]}, "run_times": {"this_property": ["HSE06 single point with band energies (6 atoms, 144 k-points, bands at 5 k-points): 23 s on 16 vCPUs (AMD EPYC).", "HSE06+SOC single point with band energies (6 atoms, 144 k-points, bands at 1 k-point): 1.9 min on 16 vCPUs (AMD EPYC).", "Together these used 36 vCPU-minutes."]}}